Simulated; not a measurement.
{"formula": "Mg2ZnSb2", "space_group": "P3m1", "property": "refractive index and optical absorption", "method": {"name": "r²SCAN by independent particles, moved to HSE06's gap, without excitons, local fields, phonons or spin–orbit coupling", "program": "dft", "known_error": "In our test on PbTe, whose gap spin–orbit coupling nearly closes, this method falsely made it a solar cell of 28% efficiency."}, "notes": ["If p, d or f levels of Sb form a band edge, spin–orbit coupling mixes them, which can shrink the spread between polarisations.", "The remaining notes are on the crystal's structure and ground state.", "With spin–orbit coupling a gap in r²SCAN is usually too narrow, so it needn't be nearer the real one than the gap without."], "caution": "Some of these results are doubtful; see the notes after them.", "structure": {"cell": {"a": 4.437, "c": 7.246}, "sites": [["Mg", "1a", 0, 0, 0], ["Mg", "1b", "1/3", "2/3", 0.3668], ["Zn", "1c", "2/3", "1/3", 0.7526], ["Sb", "1a", 0, 0, 0.6124], ["Sb", "1c", "2/3", "1/3", 0.1493]], "relaxed_in": "r²SCAN", "starting_structure": "a calculated one from the Materials Project"}, "values": {"refractive_index_at_long_wavelengths": 3.75, "electronic_permittivity": 14.1, "refractive_index_at_589_nm": 4.74, "refractive_index_at_589_nm_by_polarisation": {"across c": 4.6, "along c": 5.02}, "birefringence_at_long_wavelengths": 0.166, "birefringence_at_589_nm": 0.421, "abbe_number": null, "onset_of_direct_absorption_at_1_per_μm_eV": 1.39, "onset_above_band_gap_eV": 1.14, "onset_of_direct_absorption_at_10_per_μm_eV": 1.73, "direct_absorption_at_589_nm_per_μm": 22, "efficiency_of_an_ideal_solar_cell_0.5_μm_thick_by_direct_absorption_percent": 1.1}, "ground_state": {"method": "r²SCAN", "program": "dft", "energy_above_hull_meV_per_atom": 19, "magnetic_order": "none"}, "notes_on_the_results": {"notes": ["Spin–orbit coupling takes much of HSE06's gap, so this spectrum, which lacks it, may be far from the real one.", "Every transition is moved up by 0.19 eV, which makes the least direct gap 1.27 eV, as in HSE06. The band gap in HSE06 is 0.25 eV, and without phonons nothing is absorbed between the two.", "The transition across r²SCAN's least direct gap, at Γ, is allowed: its Kane energy 2|p|²/m is 7.66 eV, as a mean over polarisations (8.6 across c and 5.8 along c). That is summed over the 3 transitions within about 0.03 eV of the lowest.", "Some polarisation reaches 1 per μm at 1.35 eV, and at 1.62 eV all of them do, a spread of 0.27 eV. By axis, it is first reached at 1.35 eV across c and 1.62 eV along c.", "Up to 8 eV, the mean ε₂, smoothed, has a peak of 26 at 3.3 eV.", "Light of 589 nm lies above the direct gap, so the index there is the real part of a complex one, which we haven't tested and which can change fast with the wavelength. The mean index rises by 0.0280 from 656 to 486 nm, for an Abbe number of 133.7, which doesn't count, since the crystal absorbs at or near those wavelengths.", "Sunlight (AM1.5G) offers 69.0 mA/cm² above the band gap of 0.25 eV, of which a film 500 nm thick on a mirror, with no reflection at its front, absorbs 32.8 by direct transitions. With only the radiative loss of a perfect absorber with that gap, a film's efficiency would be 1.1%. With so indirect a gap a real film also absorbs with a phonon's help, as silicon does, and could be far more efficient.", "Spin–orbit coupling, which is left out, leaves little or no band gap, and may move the onsets too. A solar cell's efficiency could be far from this one.", "The onsets share the error of HSE06's gap. In our tests on 27 semiconductors to which it gave under 1 eV, HSE06 missed the measured gap by 0.2 eV on average.", "The remaining notes are on the crystal's structure and ground state.", "Learned potentials relaxed some other structures of this formula and put them higher, and DFT didn't calculate them, so one may still be lower.", "In r²SCAN, a gap as narrow as this crystal's is often half the real one, or less."]}, "run_times": {"this_property": ["HSE06 single point with band energies (5 atoms, 144 k-points, bands at 2 k-points): 23 s on 16 vCPUs (AMD EPYC).", "r²SCAN single point with independent-particle optics, 2 runs (5 atoms, 320 k-points): 13 s (1 k-point for the optics, 9 empty bands) and 5.1 min (24 empty bands) on 4 vCPUs (AMD EPYC).", "Together these used 27 vCPU-minutes."]}}